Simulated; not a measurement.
{"formula": "NiSe4", "space_group": "P2_1/c", "property": "relaxed structure and formation energy", "method": {"name": "r²SCAN+rVV10", "program": "dft", "known_error": "On layered crystals in our tests, it missed measured formation enthalpies by 0.08 eV per atom and volumes by 1.9% on average. Its competing phases and elements may have used any of our builds. Put on one zero, their energies agreed within 0.13 meV per atom in nine of ten, but about one magnetic run in fifty ended in another state."}, "notes": ["A learned potential took the relaxation's first steps, and DFT finished it. No distortion of lower symmetry was looked for, except any that an order of spins or orbitals brings, so the crystal may be unstable against one.", "The hull is built from a list of measured and predicted phases of these elements, in the same method. Most of those were relaxed by a learned potential and then loosely by DFT, which in a few left the potential's cell as it was.", "In our tests the cohesive energies of 22 transition metals missed by 0.4 eV per atom on average, and a compound carries its elements' errors in proportion.", "The states at the Fermi level are averaged over about 0.1 eV.", "A label such as Se1 counts that element's sites, in the structure's order.", "The formation energy is relative to ferromagnetic fcc Ni and trigonal Se.", "Our list of phases has no other structure of this formula, so none was compared.", "Without a U, r²SCAN+rVV10 can turn an insulating sulfide or selenide with moments into a metal, as r²SCAN did GaV₄S₈ in our tests, though most such metals had no gap in HSE06 either."], "caution": "Some of these results are doubtful; see the notes after them.", "structure": {"cell": {"a": 6.447, "b": 4.896, "c": 6.776, "beta": 92}, "sites": [["Ni", "2a", 0, 0, 0], ["Se", "4e", 0.1866, 0.1835, 0.7246], ["Se", "4e", 0.2805, 0.6867, 0.0348]], "relaxed_in": "r²SCAN+rVV10", "before_relaxation": {"source": "a calculated one from the Alexandria database", "space_group": "P2_1/c", "cell": {"a": 6.844, "b": 4.903, "c": 6.84, "beta": 91.62}, "sites": [["Ni", "2a", 0, 0, 0], ["Se", "4e", 0.1768, 0.1886, 0.7279], ["Se", "4e", 0.2669, 0.6832, 0.0311]]}}, "values": {"formation_energy_eV_per_atom": -0.13, "energy_above_hull_meV_per_atom": 77, "cohesive_energy_eV_per_atom": 3.27, "band_gap_eV": 0.0, "states_at_fermi_level_per_eV_per_atom": 0.5, "unenhanced_sommerfeld_coefficient_mJ_per_K2_per_mol_of_atoms": 1.18, "density_g_per_cm3": 5.82, "volume_Å3_per_atom": 21.38, "magnetic_order": "ferromagnetic", "kind_of_order_is_decided_in_this_method": true, "net_moment_μB_per_formula_unit": 0.45, "dimensions_of_bonding": 2, "is_polar": false, "nearest_neighbours_Å": {"Se–Se": 2.32, "Ni–Se": 2.38}, "neighbours": {"Ni": "6 Se (2 at 2.38, 2 at 2.43 and 2 at 2.46 Å) [NiSe₆ octahedron, angles 85 to 95°]", "Se1": "1 Se at 2.32 Å and 2 Ni at 2.43 and 2.46 Å", "Se2": "1 Se at 2.32 Å and 1 Ni at 2.38 Å (Se–Se–Ni 110°)"}, "lowest_mixture_of_other_formulas": [{"formula": "NiSe2", "space_group": "Pa-3", "share_of_atoms": 0.6, "formation_energy_eV_per_atom": -0.346, "structure_is_from": "the Materials Project"}, {"formula": "Se", "share_of_atoms": 0.4}], "energy_above_that_mixture_meV_per_atom": 77}, "notes_on_the_results": {"notes": ["Through its 6 Se, Ni shares corners with 4 Ni (Ni–Se–Ni 118°).", "The strongest bonds, judged by their lengths, form layers, and the shortest contact between those is Se–Se at 3.42 Å.", "DFT often gives a metal weak moments that the real one lacks, so this one's may not be real."]}, "run_times": {"relaxation_and_ground_state": ["The learned potential PET-OMat, first guess at the structure, which DFT may not use (10 atoms): 10 s on 4 vCPUs (AMD EPYC).", "r²SCAN+rVV10 single point (10 atoms, 48 k-points, spin-polarised): 14 s on 4 vCPUs (AMD EPYC).", "r²SCAN+rVV10 single point, 15 runs (light settings): from 7 s (10 atoms, 210 k-points) to 48 s (40 atoms, 48 k-points, spin-polarised) on 16 vCPUs (AMD EPYC), summing to 5.5 min.", "r²SCAN+rVV10 relaxation, 6 runs (spin-polarised): from 14 s (10 atoms, 180 k-points, 2 steps) to 9.0 min (40 atoms, 128 k-points, 6 steps) on 16 vCPUs (AMD EPYC), summing to 13 min.", "r²SCAN+rVV10 single point (10 atoms, 210 k-points, spin-polarised, light settings): 3.4 min on 16 vCPUs (AMD EPYC).", "r²SCAN+rVV10 single point with band energies (10 atoms, 512 k-points, bands at 311 k-points, spin-polarised): 49 s on 16 vCPUs (AMD EPYC).", "Together these used 6.0 vCPU-hours."]}}